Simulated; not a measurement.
{"formula": "BeSO4", "space_group": "I-4", "property": "relaxed structure and ground state", "method": {"name": "rev-vdW-DF2", "program": "VASP 6.6.1", "in_general": "The crystal is relaxed with density functional theory in VASP, a plane-wave PAW code, using rev-vdW-DF2, a nonlocal van der Waals functional, with spin. DFT starts from a learned potential's guess (PET-MAD or PET-OMat) where that lies near the starting structure, and from the starting structure too where the guess goes far. A few collinear magnetic orders are tried wherever a moment survives, and the relaxation keeps the starting symmetry unless such an order lowers it. All this is at 0 K, for perfectly ordered crystals, without zero-point energy, spin–orbit coupling or a Hubbard U. VASP gives the energies, forces and stresses, and our own optimiser moves the atoms and the cell, with the stress corrected for the finite cutoff."}, "structure": {"cell": {"a": 4.473, "c": 6.951}, "sites": [["Be", "2a", 0, 0, 0], ["S", "2c", 0, 0.5, 0.25], ["O", "8g", 0.1452, 0.2665, 0.1298]], "relaxed_in": "rev-vdW-DF2", "starting_structure": "a measured one from the Crystallography Open Database", "before_relaxation": {"space_group": "I-4", "cell": {"a": 4.49, "c": 6.9}, "sites": [["Be", "2a", 0, 0, 0], ["S", "2c", 0, 0.5, 0.25], ["O", "8g", 0.128, 0.266, 0.12]]}}, "values": {"volume_Å3_per_atom": 11.59, "density_g_per_cm3": 2.51, "formation_energy_eV_per_atom": -1.905, "band_gap_eV": 6.86, "least_direct_gap_eV": 7.14, "magnetic_order": "none"}, "measured": ["Measured at an unlisted temperature: a = 4.490 Å and c = 6.900 Å (Tschermaks Mineralogische und Petrographische Mitteilungen 5, 227, 1955; COD 1528540). The relaxed volume is the same. In the measured cell, the relaxed fractional coordinates put every atom within 0.11 Å of its measured place. One Be atom's 4 nearest O in the measured crystal lie at a mean of 1.56 Å, and in the relaxed one the same atoms lie at a mean of 1.63 Å. Either the calculation or the measurement may be at fault, since published coordinates are often much less sure than the cell."], "notes_on_the_results": {"notes": ["Relaxed BeSO₄: space group I-4, 6 atoms in the primitive cell, 11.59 Å³ per atom, 2.51 g/cm³", "Neighbours: Be has 4 O at 1.63 Å [BeO₄ tetrahedron]. S has 4 O at 1.49 Å. O has 1 S at 1.49 Å and 1 Be at 1.63 Å.", "Formation energy: −1.905 eV per atom, from hcp Be (space group P6_3/mmc), orthorhombic S₈ (space group Fddd) and O₂ molecules.", "Magnetism: no moments survive from a start with parallel spins.", "Band gap (rev-vdW-DF2): 6.86 eV, indirect, from the zone-boundary point k = (0.5, 0, 0.5) to Γ. The least direct gap is 7.14 eV, at Γ. Here k is in the reciprocal axes of the conventional cell."]}, "run_times": {"this_calculation": ["VASP, rev-vdW-DF2 single point, 2 runs (6 atoms): 19 s (4×4×4 k-mesh, spin-polarised, light settings) and 26 s (300 k-points) on 16 vCPUs.", "The learned potential PET-OMat, finite-difference Hessian to precondition DFT's relaxation (6 atoms): 9 s on 4 vCPUs (AMD EPYC).", "VASP, rev-vdW-DF2 relaxation (6 atoms, 4×4×4 k-mesh, 3 steps): 36 s on 16 vCPUs (AMD EPYC).", "VASP, rev-vdW-DF2 single point with band energies (6 atoms, 5×5×5 k-mesh, bands at 169 k-points): 49 s on 16 vCPUs (AMD EPYC).", "Together these used 35 vCPU-minutes."]}}